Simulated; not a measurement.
{"formula": "Cd2Fe3O8", "space_group": "C2", "property": "relaxed structure and formation energy", "method": {"name": "r²SCAN+U (U = 2.5 eV on Fe)", "program": "dft", "known_error": "On oxides and halides with a U in our tests, it missed measured formation enthalpies by 0.03 eV per atom and volumes by 1% on average. Its competing phases and elements may have used any of our builds. Put on one zero, their energies agreed within 0.13 meV per atom in nine of ten, but about one magnetic run in fifty ended in another state."}, "notes": ["A learned potential took the relaxation's first steps, and DFT finished it. No distortion of lower symmetry was looked for, except any that an order of spins or orbitals brings, so the crystal may be unstable against one.", "The hull is built from a list of measured and predicted phases of these elements, in the same method. Most of those were relaxed by a learned potential and then loosely by DFT, which in a few left the potential's cell as it was.", "The energies of the metals with a U, and of O₂, F₂ and Cl₂, each have a shift that is fitted to measured formation enthalpies.", "A label such as Fe1 counts that element's sites, in the structure's order.", "The formation energy is relative to hcp Cd, Fe's fitted energy and O₂'s fitted energy.", "In our tests on oxides, the gap in r²SCAN with a U missed measured ones by 0.5 eV on average, and was about as often too wide as too narrow.", "r²SCAN+U can choose the wrong magnetic order, or give one to a crystal that really has none.", "With a U, an order of the d orbitals can distort a crystal far more than it really does."], "caution": "Some of these results are doubtful; see the notes after them.", "values": {"formation_energy_eV_per_atom": -1.306, "energy_above_hull_meV_per_atom": 86, "band_gap_eV": 0.33, "gap_is_direct": false, "least_direct_gap_eV": 0.51, "density_g_per_cm3": 5.73, "volume_Å3_per_atom": 11.6, "magnetic_order": "ferrimagnetic", "kind_of_order_is_decided_in_this_method": false, "net_moment_μB_per_formula_unit": 2.0, "dimensions_of_bonding": 3, "is_polar": true, "nearest_neighbours_Å": {"Fe–O": 1.82, "Cd–O": 2.21}, "neighbours": {"Cd": "6 O at 2.21 to 2.45 Å [CdO₆ trigonal prism]", "Fe1": "6 O (2 at 1.95, 2 at 2.00 and 2 at 2.12 Å) [FeO₆ octahedron, angles 76 to 103°]", "Fe2": "6 O (2 at 1.82, 2 at 1.97 and 2 at 2.02 Å) [FeO₆ octahedron, uneven bonds, angles 78 to 101°]", "Fe3": "6 O (4 at 1.86 and 2 at 1.90 Å) [FeO₆ octahedron, angles 84 to 96°]", "O1": "3 Fe (1 at 1.90, 1 at 1.97 and 1 at 2.12 Å) and 1 Cd at 2.45 Å", "O2 and O3": "2 Fe at 1.86 to 2.02 Å (98 to 100° apart) and 2 Cd at 2.23 to 2.37 Å", "O4": "2 Fe at 1.82 and 1.95 Å (97° apart) and 1 Cd at 2.21 Å"}, "shortest_distances_of_other_pairs_Å": {"Fe–Fe": 2.83, "Cd–Fe": 3.32, "Cd–Cd": 3.53}, "lowest_mixture_of_other_formulas": [{"formula": "Fe2O3", "space_group": "R-3c", "share_of_atoms": 0.577, "formation_energy_eV_per_atom": -1.703, "structure_is_from": "the Materials Project"}, {"formula": "CdO", "space_group": "Fm-3m", "share_of_atoms": 0.308, "formation_energy_eV_per_atom": -1.331, "structure_is_from": "the Materials Project"}, {"formula": "O2", "share_of_atoms": 0.115}], "energy_above_that_mixture_meV_per_atom": 86}, "structure": {"cell": {"a": 10.69, "b": 5.983, "c": 4.976, "beta": 108.67}, "sites": [["Cd", "4c", 0.2209, 0, 0.6589], ["Fe", "2a", 0, 0.2359, 0], ["Fe", "2a", 0, 0.7628, 0], ["Fe", "2b", 0, 0.5042, 0.5], ["O", "4c", 0.0965, 0.5153, 0.8928], ["O", "4c", 0.1043, 0.2868, 0.4072], ["O", "4c", 0.1078, 0.7144, 0.4098], ["O", "4c", 0.1103, 0.9851, 0.9644]], "relaxed_in": "r²SCAN+U (U = 2.5 eV on Fe)", "before_relaxation": {"source": "a guess, made by putting other elements into another crystal's structure, and relaxing or resizing it with learned potentials", "space_group": "C2/m", "cell": {"a": 10.684, "b": 5.815, "c": 4.974, "beta": 110.04}, "sites": [["Cd", "4i", 0.2811, 0, 0.8344], ["Fe", "2a", 0, 0, 0], ["Fe", "4h", 0, 0.2592, 0.5], ["O", "4i", 0.0996, 0, 0.3964], ["O", "4i", 0.3976, 0, 0.5457], ["O", "8j", 0.1026, 0.2252, 0.874]]}}, "notes_on_the_results": {"notes": ["The crystal's relaxation began in space group C2/m with 13 atoms in the primitive cell, and didn't keep that symmetry.", "Through its 6 O, Cd shares edges with 2 Cd and 3 Fe, and corners with 7 Fe. Through their 6 O, Fe1 and Fe2 each share edges with 2 Cd and 4 Fe, and corners with 4 Cd. Through its 6 O, Fe3 shares edges with 2 Cd and 4 Fe, and corners with 6 Cd.", "Another structure of this formula, one built by analogy with a form of Cd₂Mn₃O₈, in space group P1, lies 5 meV per atom above the crystal, which counts as a tie, and has nearly the same volume.", "The magnetic order is undecided, since most of the net moment is that of Fe spins, alone or in chains or layers, on which the other spins' couplings largely cancel, and no order was obtained that differs only in that these alternate.", "Against the structure on which the magnetic orders were first compared, the lowest one's relaxation shifts atoms by up to 0.09 Å.", "Occupations of the d shells' natural orbitals, out of 1 for each spin, with U = 2.5 eV on Fe: Fe3, majority 0.99 × 3, 0.74, 0.71 and minority 0.44, 0.41, 0.20, 0.18, 0.17; Fe2, majority 0.99 × 3, 0.98, 0.72 and minority 0.36, 0.31, 0.16 × 2, 0.14; Fe1, majority 1.00 × 3, 0.99, 0.98 and minority 0.27, 0.26, 0.11, 0.10, 0.09.", "The electrons with a U may settle in several states, and this is the lowest that a search found in this cell. The orbitals with a U have less symmetry than the starting structure, and the atoms were free to follow.", "The band gap is indirect, from a point near k = (0, 0.56, 0) to a point near k = (0, 0.2, 0.5). Both edges of the gap belong to the majority spin. The least direct gap within one spin lies at a point near k = (0, 0.46, 0.5). Here k is in the reciprocal axes of the conventional cell."]}, "run_times": {"relaxation_and_ground_state": ["The learned potential PET-OMat, first guess at the structure, which DFT may not use (13 atoms): 16 s on 4 vCPUs (Intel Xeon).", "r²SCAN+U single point, 27 runs (13 atoms): from 11 s (48 k-points, spin-polarised, light settings) to 67 s (72 k-points, spin-polarised) on 4 vCPUs (Intel Xeon), summing to 15 min.", "r²SCAN+U single point, 49 runs (spin-polarised): from 11 s (13 atoms, 240 k-points, light settings) to 86 s (26 atoms, 72 k-points, light settings) on 16 vCPUs (Intel Xeon), summing to 21 min.", "r²SCAN+U search for the lowest filling of the orbitals, 4 runs (13 atoms, 24 k-points, spin-polarised, light settings): 29 to 89 s each on 4 vCPUs (Intel Xeon), summing to 4.2 min.", "r²SCAN+U relaxation, 14 runs (spin-polarised): from 22 s (13 atoms, 135 k-points, 7 steps) to 6.0 min (13 atoms, 270 k-points, 11 steps) on 16 vCPUs (Intel Xeon), summing to 22 min.", "r²SCAN+U single point with band energies, 3 runs (13 atoms, 270 k-points, spin-polarised): from 29 s (bands at 34 k-points) to 46 s (bands at 264 k-points) on 16 vCPUs (Intel Xeon), summing to 2.0 min.", "Together these used 13 vCPU-hours."]}}